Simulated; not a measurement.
{"formula": "RbNaLi6Si2O8", "space_group": "C2/m", "property": "surface energy and band edges", "of": {"face": "(1 0 0)", "termination": "Rb, with 2 O at 0.78 Å beneath it as cut"}, "method": {"name": "r²SCAN on a slab, with HSE06 for the band edges that are marked so", "program": "dft", "known_error": "In our tests on ten faces, ionisation energies were on average 0.4 eV off in HSE06 and 0.8 in r²SCAN, and up to 1.1 and 1.7 too low (MgO), and seven faces' affinities 0.3 and 0.4 eV off on average, and up to 0.9 and 1.2; the surface energy is untested."}, "notes": ["The cut parts a slightly buckled plane of atoms, and a face that ends in the whole plane can have very different values.", "The cut breaks 16.4 Rb–O (2.92 to 2.99 Å) and 8.2 Li–O (1.91 Å) bonds per nm², for the two new faces together.", "The slab is bare and stoichiometric. A learned potential (PET-OMat) chose its cut and starting positions, from which r²SCAN relaxed it, with its middle held. A reconstruction may have been missed.", "The remaining notes are on the crystal's structure and ground state.", "The gap in r²SCAN is typically 20 to 30% too narrow, by our tests."], "structure": {"cell": {"a": 15.65, "b": 6.291, "c": 7.775, "beta": 90.53}, "sites": [["Rb", "4i", 0.2447, 0, 0.4693], ["Na", "4g", 0, 0.252, 0], ["Li", "4i", 0.0671, 0, 0.2839], ["Li", "4i", 0.3587, 0, 0.1345], ["Li", "8j", 0.0715, 0.2534, 0.6276], ["Li", "8j", 0.1866, 0.2574, 0.1385], ["Si", "4i", 0.1461, 0, 0.8599], ["Si", "4i", 0.4293, 0, 0.7081], ["O", "4i", 0.0522, 0, 0.7633], ["O", "4i", 0.1313, 0, 0.0683], ["O", "4i", 0.3839, 0, 0.8979], ["O", "4i", 0.4674, 0, 0.2576], ["O", "8j", 0.1004, 0.281, 0.3902], ["O", "8j", 0.1948, 0.219, 0.8018]], "relaxed_in": "r²SCAN", "starting_structure": "a calculated one from the Materials Project", "slab": {"atoms": 108, "thickness_A": 23.5, "surface_cell": {"a": 6.29, "b": 7.78, "gamma": 90.0}}}, "values": {"surface_energy_J_per_m2": 0.66, "ionisation_energy_eV": 3.99, "electron_affinity_eV": -1.62, "ionisation_energy_hse06_eV": 4.77, "electron_affinity_hse06_eV": -1.86, "tensile_surface_stress_averaged_over_directions_N_per_m": -0.2, "outer_atoms_move_out_from_slab_middle_A": {"Rb": -0.16}}, "ground_state": {"method": "r²SCAN", "program": "dft", "energy_above_hull_meV_per_atom": 0, "magnetic_order": "none"}, "notes_on_the_results": {"notes": ["The slab's lowest empty level lies 2.0 eV below the crystal's conduction band. It isn't counted as a state of the face, since it is bound by under 0.7 eV, if at all, and so probably spreads into the vacuum."]}, "run_times": {"this_property": ["The learned potential PET-OMat, first guess at the structure, which DFT may not use (36 atoms): 9 s on 4 vCPUs (AMD EPYC).", "The learned potential PET-OMat, screening and relaxations of candidate slabs, 6 runs: from 12 s (at most 128 atoms) to 26 min (at most 128 atoms, 14 faces) on 16 vCPUs, summing to 66 min.", "r²SCAN relaxation in a fixed cell, 6 runs (cell with vacuum): from 19 s (72 atoms, 9 k-points, 6 steps) to 3.2 min (288 atoms, 3 k-points, 8 steps) on 16 vCPUs (AMD EPYC), summing to 8.0 min.", "r²SCAN single point, 12 runs: from 7 s (36 atoms, 48 k-points) to 2.8 min (288 atoms, 4 k-points, cell with vacuum) on 16 vCPUs (AMD EPYC), summing to 7.4 min.", "r²SCAN single point with band energies, 3 runs (cell with vacuum): from 51 s (108 atoms, 16 k-points, bands at 13 k-points) to 4.1 min (288 atoms, 4 k-points, bands at 9 k-points) on 16 vCPUs (AMD EPYC), summing to 5.8 min.", "r²SCAN single point with band energies, 2 runs (36 atoms, bands at 1 k-point): 13 s (18 k-points) and 17 s (30 k-points) on 4 vCPUs (AMD EPYC).", "HSE06 single point with band energies (36 atoms, 18 k-points, bands at 2 k-points): 21 s on 16 vCPUs (AMD EPYC).", "HSE06 single point, 3 runs (cell with vacuum): from 29 s (72 atoms, 4 k-points) to 3.7 min (180 atoms, 2 k-points) on 16 vCPUs (AMD EPYC), summing to 4.7 min.", "Together these used 25 vCPU-hours.", "These runs were for 3 cuts of its faces together."]}}